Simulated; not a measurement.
{"series": "on amorphous SiO₂ with 4.1 OH per nm²: SiMe₃(OMe) binds at O–H and loses L as HL", "what_changes": "which ligand L reacts", "about": "These values are gathered from the members' own records, and the series may have further members that aren't given here. A pair of members is compared in the methods that have both. The methods disagree on it if two put it in opposite orders, each by more than any stated margin, and it's otherwise too close to tell if one is within that margin. Signs are counted likewise. A percentage is null where the mean size is within the margin. Agreement between methods doesn't show that they're right.", "quantities": [{"quantity": "the barrier from the lowest earlier minimum on the surface to the saddle, in eV", "methods_and_checks": ["Plane-wave PAW DFT on slabs in the DFT code, with no zero-point terms. A learned potential proposed the structures, r²SCAN+rVV10 converged them, and any other method is a single point on those. This sort of step missed our check against measurements. Against 4 measured apparent activation energies, of silanes with silica's OH and of water with Al–CH₃, with zero-point terms added, r²SCAN+rVV10 was off by 0.27 eV on average (31% of their mean size), and too low in 2. On the same structures the error was 0.26 eV (30%) in HSE06-D3(BJ), 0.28 eV (33%) in rev-vdW-DF2, 0.48 eV (56%) in RPBE. Of 5 differences over 0.3 eV between those cases, r²SCAN+rVV10 had the right sign in 3, and was off by 0.45 eV (55%) on average. One reference was measured in supercritical CO₂, and one is our slope through two measured rates. No barrier of a metal precursor, or on a nitride, was checked. As a rough test of energies, one molecule's ligand exchanges in r²SCAN+rVV10 released this share of a whole cycle's measured heat, which includes the film's condensation: 72% for Al₂O₃. RPBE has no dispersion term, so can put a state that dispersion binds, as it does a large adsorbed molecule, far too high. The methods' agreement is therefore also counted without it. A value “on a cluster” is a hybrid's on the slab, corrected to the named method on a cluster that is cut from it, and so isn't independent of that hybrid's."], "members": [{"member": "Me", "note": "Its own record lists a doubt. It lies at whichever site of one amorphous patch its own search chose, so a difference from another member can be that of their sites.", "r²SCAN+rVV10": 1.8, "CCSD(T) on a cluster": 2.09, "HSE06-D3(BJ)": 1.93, "rev-vdW-DF2": 1.69, "RPBE": 1.55, "ωB97M-V": 2.0}, {"member": "OMe", "note": "It lies at whichever site of one amorphous patch its own search chose, so a difference from another member can be that of their sites.", "r²SCAN+rVV10": 1.44, "CCSD(T) on a cluster": 1.51, "HSE06-D3(BJ)": 1.54, "rev-vdW-DF2": 1.41, "RPBE": 1.34, "ωB97M-V": 1.46}], "agreement": {"margin": 0.03, "all methods but CCSD(T) on a cluster and RPBE": {"on_each_member's_sign": {"agree": 2, "disagree": 0}, "on_each_pair's_order": {"agree": 1, "disagree": 0}}, "all methods": {"on_each_member's_sign": {"agree": 2, "disagree": 0}, "on_each_pair's_order": {"agree": 1, "disagree": 0}}, "HSE06-D3(BJ) against r²SCAN+rVV10": {"on_each_member's_sign": {"agree": 2, "disagree": 0}, "on_each_pair's_order": {"agree": 1, "disagree": 0}, "mean_difference": 0.115, "mean_absolute_difference_as_percent_of_the_mean_size": 7.1, "mean_absolute_difference_in_changes_between_members_as_percent_of_their_mean_size": 8.3}, "rev-vdW-DF2 against r²SCAN+rVV10": {"on_each_member's_sign": {"agree": 2, "disagree": 0}, "on_each_pair's_order": {"agree": 1, "disagree": 0}, "mean_difference": -0.07, "mean_absolute_difference_as_percent_of_the_mean_size": 4.3, "mean_absolute_difference_in_changes_between_members_as_percent_of_their_mean_size": 22.2}, "ωB97M-V against r²SCAN+rVV10": {"on_each_member's_sign": {"agree": 2, "disagree": 0}, "on_each_pair's_order": {"agree": 1, "disagree": 0}, "mean_difference": 0.11, "mean_absolute_difference_as_percent_of_the_mean_size": 6.8, "mean_absolute_difference_in_changes_between_members_as_percent_of_their_mean_size": 50.0}, "CCSD(T) on a cluster against r²SCAN+rVV10": {"on_each_member's_sign": {"agree": 2, "disagree": 0}, "on_each_pair's_order": {"agree": 1, "disagree": 0}, "mean_difference": 0.18, "mean_absolute_difference_as_percent_of_the_mean_size": 11.1, "mean_absolute_difference_in_changes_between_members_as_percent_of_their_mean_size": 61.1}, "RPBE against r²SCAN+rVV10": {"on_each_member's_sign": {"agree": 2, "disagree": 0}, "on_each_pair's_order": {"agree": 1, "disagree": 0}, "mean_difference": -0.175, "mean_absolute_difference_as_percent_of_the_mean_size": 10.8, "mean_absolute_difference_in_changes_between_members_as_percent_of_their_mean_size": 41.7}}}, {"quantity": "the largest rise on the whole way from the reactants to the products, any desorption included, in eV", "methods_and_checks": ["Plane-wave PAW DFT on slabs in the DFT code, with no zero-point terms. A learned potential proposed the structures, r²SCAN+rVV10 converged them, and any other method is a single point on those. This sort of step missed our check against measurements. Against 4 measured apparent activation energies, of silanes with silica's OH and of water with Al–CH₃, with zero-point terms added, r²SCAN+rVV10 was off by 0.27 eV on average (31% of their mean size), and too low in 2. On the same structures the error was 0.26 eV (30%) in HSE06-D3(BJ), 0.28 eV (33%) in rev-vdW-DF2, 0.48 eV (56%) in RPBE. Of 5 differences over 0.3 eV between those cases, r²SCAN+rVV10 had the right sign in 3, and was off by 0.45 eV (55%) on average. One reference was measured in supercritical CO₂, and one is our slope through two measured rates. No barrier of a metal precursor, or on a nitride, was checked. As a rough test of energies, one molecule's ligand exchanges in r²SCAN+rVV10 released this share of a whole cycle's measured heat, which includes the film's condensation: 72% for Al₂O₃. RPBE has no dispersion term, so can put a state that dispersion binds, as it does a large adsorbed molecule, far too high. The methods' agreement is therefore also counted without it. A value “on a cluster” is a hybrid's on the slab, corrected to the named method on a cluster that is cut from it, and so isn't independent of that hybrid's."], "members": [{"member": "Me", "note": "Its own record lists a doubt. It lies at whichever site of one amorphous patch its own search chose, so a difference from another member can be that of their sites.", "r²SCAN+rVV10": 1.8, "CCSD(T) on a cluster": 2.09, "HSE06-D3(BJ)": 1.93, "rev-vdW-DF2": 1.69, "RPBE": 1.69, "ωB97M-V": 2.0}, {"member": "OMe", "note": "It lies at whichever site of one amorphous patch its own search chose, so a difference from another member can be that of their sites.", "r²SCAN+rVV10": 1.44, "CCSD(T) on a cluster": 1.51, "HSE06-D3(BJ)": 1.54, "rev-vdW-DF2": 1.41, "RPBE": 1.44, "ωB97M-V": 1.46}], "agreement": {"margin": 0.03, "all methods but CCSD(T) on a cluster and RPBE": {"on_each_member's_sign": {"agree": 2, "disagree": 0}, "on_each_pair's_order": {"agree": 1, "disagree": 0}}, "all methods": {"on_each_member's_sign": {"agree": 2, "disagree": 0}, "on_each_pair's_order": {"agree": 1, "disagree": 0}}, "HSE06-D3(BJ) against r²SCAN+rVV10": {"on_each_member's_sign": {"agree": 2, "disagree": 0}, "on_each_pair's_order": {"agree": 1, "disagree": 0}, "mean_difference": 0.115, "mean_absolute_difference_as_percent_of_the_mean_size": 7.1, "mean_absolute_difference_in_changes_between_members_as_percent_of_their_mean_size": 8.3}, "rev-vdW-DF2 against r²SCAN+rVV10": {"on_each_member's_sign": {"agree": 2, "disagree": 0}, "on_each_pair's_order": {"agree": 1, "disagree": 0}, "mean_difference": -0.07, "mean_absolute_difference_as_percent_of_the_mean_size": 4.3, "mean_absolute_difference_in_changes_between_members_as_percent_of_their_mean_size": 22.2}, "ωB97M-V against r²SCAN+rVV10": {"on_each_member's_sign": {"agree": 2, "disagree": 0}, "on_each_pair's_order": {"agree": 1, "disagree": 0}, "mean_difference": 0.11, "mean_absolute_difference_as_percent_of_the_mean_size": 6.8, "mean_absolute_difference_in_changes_between_members_as_percent_of_their_mean_size": 50.0}, "CCSD(T) on a cluster against r²SCAN+rVV10": {"on_each_member's_sign": {"agree": 2, "disagree": 0}, "on_each_pair's_order": {"agree": 1, "disagree": 0}, "mean_difference": 0.18, "mean_absolute_difference_as_percent_of_the_mean_size": 11.1, "mean_absolute_difference_in_changes_between_members_as_percent_of_their_mean_size": 61.1}, "RPBE against r²SCAN+rVV10": {"on_each_member's_sign": {"agree": 2, "disagree": 0}, "on_each_pair's_order": {"agree": 1, "disagree": 0}, "mean_difference": -0.055, "mean_absolute_difference_as_percent_of_the_mean_size": 3.4, "mean_absolute_difference_in_changes_between_members_as_percent_of_their_mean_size": 30.6}}}, {"quantity": "the saddle's energy from the gas, in eV", "methods_and_checks": ["Plane-wave PAW DFT on slabs in the DFT code, with no zero-point terms. A learned potential proposed the structures, r²SCAN+rVV10 converged them, and any other method is a single point on those. This sort of step missed our check against measurements. Against 4 measured apparent activation energies, of silanes with silica's OH and of water with Al–CH₃, with zero-point terms added, r²SCAN+rVV10 was off by 0.27 eV on average (31% of their mean size), and too low in 2. On the same structures the error was 0.26 eV (30%) in HSE06-D3(BJ), 0.28 eV (33%) in rev-vdW-DF2, 0.48 eV (56%) in RPBE. Of 5 differences over 0.3 eV between those cases, r²SCAN+rVV10 had the right sign in 3, and was off by 0.45 eV (55%) on average. One reference was measured in supercritical CO₂, and one is our slope through two measured rates. No barrier of a metal precursor, or on a nitride, was checked. As a rough test of energies, one molecule's ligand exchanges in r²SCAN+rVV10 released this share of a whole cycle's measured heat, which includes the film's condensation: 72% for Al₂O₃. RPBE has no dispersion term, so can put a state that dispersion binds, as it does a large adsorbed molecule, far too high. The methods' agreement is therefore also counted without it. A value “on a cluster” is a hybrid's on the slab, corrected to the named method on a cluster that is cut from it, and so isn't independent of that hybrid's."], "members": [{"member": "Me", "note": "Its own record lists a doubt. It lies at whichever site of one amorphous patch its own search chose, so a difference from another member can be that of their sites.", "r²SCAN+rVV10": 0.78, "CCSD(T) on a cluster": 1.04, "HSE06-D3(BJ)": 0.82, "rev-vdW-DF2": 0.73, "RPBE": 1.69, "ωB97M-V": 0.94}, {"member": "OMe", "note": "It lies at whichever site of one amorphous patch its own search chose, so a difference from another member can be that of their sites.", "r²SCAN+rVV10": 0.4, "CCSD(T) on a cluster": 0.42, "HSE06-D3(BJ)": 0.41, "rev-vdW-DF2": 0.43, "RPBE": 1.44, "ωB97M-V": 0.37}], "agreement": {"margin": 0.03, "all methods but CCSD(T) on a cluster and RPBE": {"on_each_member's_sign": {"agree": 2, "disagree": 0}, "on_each_pair's_order": {"agree": 1, "disagree": 0}}, "all methods": {"on_each_member's_sign": {"agree": 2, "disagree": 0}, "on_each_pair's_order": {"agree": 1, "disagree": 0}}, "HSE06-D3(BJ) against r²SCAN+rVV10": {"on_each_member's_sign": {"agree": 2, "disagree": 0}, "on_each_pair's_order": {"agree": 1, "disagree": 0}, "mean_difference": 0.025, "mean_absolute_difference_as_percent_of_the_mean_size": 4.2, "mean_absolute_difference_in_changes_between_members_as_percent_of_their_mean_size": 7.9}, "rev-vdW-DF2 against r²SCAN+rVV10": {"on_each_member's_sign": {"agree": 2, "disagree": 0}, "on_each_pair's_order": {"agree": 1, "disagree": 0}, "mean_difference": -0.01, "mean_absolute_difference_as_percent_of_the_mean_size": 6.8, "mean_absolute_difference_in_changes_between_members_as_percent_of_their_mean_size": 21.1}, "ωB97M-V against r²SCAN+rVV10": {"on_each_member's_sign": {"agree": 2, "disagree": 0}, "on_each_pair's_order": {"agree": 1, "disagree": 0}, "mean_difference": 0.065, "mean_absolute_difference_as_percent_of_the_mean_size": 16.1, "mean_absolute_difference_in_changes_between_members_as_percent_of_their_mean_size": 50.0}, "CCSD(T) on a cluster against r²SCAN+rVV10": {"on_each_member's_sign": {"agree": 2, "disagree": 0}, "on_each_pair's_order": {"agree": 1, "disagree": 0}, "mean_difference": 0.14, "mean_absolute_difference_as_percent_of_the_mean_size": 23.7, "mean_absolute_difference_in_changes_between_members_as_percent_of_their_mean_size": 63.2}, "RPBE against r²SCAN+rVV10": {"on_each_member's_sign": {"agree": 2, "disagree": 0}, "on_each_pair's_order": {"agree": 1, "disagree": 0}, "mean_difference": 0.975, "mean_absolute_difference_as_percent_of_the_mean_size": 165.3, "mean_absolute_difference_in_changes_between_members_as_percent_of_their_mean_size": 34.2}}}, {"quantity": "the adsorption energy, in eV", "methods_and_checks": ["Plane-wave PAW DFT on slabs in the DFT code, with no zero-point terms. A learned potential proposed the structures, r²SCAN+rVV10 converged them, and any other method is a single point on those. This sort of step missed our check against measurements. Against 4 measured apparent activation energies, of silanes with silica's OH and of water with Al–CH₃, with zero-point terms added, r²SCAN+rVV10 was off by 0.27 eV on average (31% of their mean size), and too low in 2. On the same structures the error was 0.26 eV (30%) in HSE06-D3(BJ), 0.28 eV (33%) in rev-vdW-DF2, 0.48 eV (56%) in RPBE. Of 5 differences over 0.3 eV between those cases, r²SCAN+rVV10 had the right sign in 3, and was off by 0.45 eV (55%) on average. One reference was measured in supercritical CO₂, and one is our slope through two measured rates. No barrier of a metal precursor, or on a nitride, was checked. As a rough test of energies, one molecule's ligand exchanges in r²SCAN+rVV10 released this share of a whole cycle's measured heat, which includes the film's condensation: 72% for Al₂O₃. RPBE has no dispersion term, so can put a state that dispersion binds, as it does a large adsorbed molecule, far too high. The methods' agreement is therefore also counted without it. A value “on a cluster” is a hybrid's on the slab, corrected to the named method on a cluster that is cut from it, and so isn't independent of that hybrid's."], "members": [{"member": "Me", "note": "Its own record lists a doubt. It lies at whichever site of one amorphous patch its own search chose, so a difference from another member can be that of their sites.", "r²SCAN+rVV10": -1.02, "CCSD(T) on a cluster": -1.05, "HSE06-D3(BJ)": -1.11, "rev-vdW-DF2": -0.96, "RPBE": 0.14, "ωB97M-V": -1.05}, {"member": "OMe", "note": "It lies at whichever site of one amorphous patch its own search chose, so a difference from another member can be that of their sites.", "r²SCAN+rVV10": -1.04, "CCSD(T) on a cluster": -1.09, "HSE06-D3(BJ)": -1.13, "rev-vdW-DF2": -0.98, "RPBE": 0.09, "ωB97M-V": -1.09}], "agreement": {"margin": 0.03, "all methods but CCSD(T) on a cluster and RPBE": {"on_each_member's_sign": {"agree": 2, "disagree": 0}, "on_each_pair's_order": {"agree": 0, "disagree": 0, "too_close_to_tell": 1}}, "all methods": {"on_each_member's_sign": {"agree": 0, "disagree": 2}, "on_each_pair's_order": {"agree": 0, "disagree": 0, "too_close_to_tell": 1}}, "HSE06-D3(BJ) against r²SCAN+rVV10": {"on_each_member's_sign": {"agree": 2, "disagree": 0}, "on_each_pair's_order": {"agree": 0, "disagree": 0, "too_close_to_tell": 1}, "mean_difference": -0.09, "mean_absolute_difference_as_percent_of_the_mean_size": 8.7, "mean_absolute_difference_in_changes_between_members_as_percent_of_their_mean_size": null}, "rev-vdW-DF2 against r²SCAN+rVV10": {"on_each_member's_sign": {"agree": 2, "disagree": 0}, "on_each_pair's_order": {"agree": 0, "disagree": 0, "too_close_to_tell": 1}, "mean_difference": 0.06, "mean_absolute_difference_as_percent_of_the_mean_size": 5.8, "mean_absolute_difference_in_changes_between_members_as_percent_of_their_mean_size": null}, "ωB97M-V against r²SCAN+rVV10": {"on_each_member's_sign": {"agree": 2, "disagree": 0}, "on_each_pair's_order": {"agree": 0, "disagree": 0, "too_close_to_tell": 1}, "mean_difference": -0.04, "mean_absolute_difference_as_percent_of_the_mean_size": 3.9, "mean_absolute_difference_in_changes_between_members_as_percent_of_their_mean_size": null}, "CCSD(T) on a cluster against r²SCAN+rVV10": {"on_each_member's_sign": {"agree": 2, "disagree": 0}, "on_each_pair's_order": {"agree": 0, "disagree": 0, "too_close_to_tell": 1}, "mean_difference": -0.04, "mean_absolute_difference_as_percent_of_the_mean_size": 3.9, "mean_absolute_difference_in_changes_between_members_as_percent_of_their_mean_size": null}, "RPBE against r²SCAN+rVV10": {"on_each_member's_sign": {"agree": 0, "disagree": 2}, "on_each_pair's_order": {"agree": 0, "disagree": 0, "too_close_to_tell": 1}, "mean_difference": 1.15, "mean_absolute_difference_as_percent_of_the_mean_size": 111.2, "mean_absolute_difference_in_changes_between_members_as_percent_of_their_mean_size": null}}}, {"quantity": "the reaction energy, in eV", "methods_and_checks": ["Plane-wave PAW DFT on slabs in the DFT code, with no zero-point terms. A learned potential proposed the structures, r²SCAN+rVV10 converged them, and any other method is a single point on those. This sort of step missed our check against measurements. Against 4 measured apparent activation energies, of silanes with silica's OH and of water with Al–CH₃, with zero-point terms added, r²SCAN+rVV10 was off by 0.27 eV on average (31% of their mean size), and too low in 2. On the same structures the error was 0.26 eV (30%) in HSE06-D3(BJ), 0.28 eV (33%) in rev-vdW-DF2, 0.48 eV (56%) in RPBE. Of 5 differences over 0.3 eV between those cases, r²SCAN+rVV10 had the right sign in 3, and was off by 0.45 eV (55%) on average. One reference was measured in supercritical CO₂, and one is our slope through two measured rates. No barrier of a metal precursor, or on a nitride, was checked. As a rough test of energies, one molecule's ligand exchanges in r²SCAN+rVV10 released this share of a whole cycle's measured heat, which includes the film's condensation: 72% for Al₂O₃. RPBE has no dispersion term, so can put a state that dispersion binds, as it does a large adsorbed molecule, far too high. The methods' agreement is therefore also counted without it. A value “on a cluster” is a hybrid's on the slab, corrected to the named method on a cluster that is cut from it, and so isn't independent of that hybrid's."], "members": [{"member": "Me", "note": "Its own record lists a doubt. It lies at whichever site of one amorphous patch its own search chose, so a difference from another member can be that of their sites.", "r²SCAN+rVV10": -2.09, "HSE06-D3(BJ)": -2.1, "rev-vdW-DF2": -2.01, "RPBE": -1.39, "ωB97M-V": -2.07}, {"member": "OMe", "note": "It lies at whichever site of one amorphous patch its own search chose, so a difference from another member can be that of their sites.", "r²SCAN+rVV10": -0.46, "CCSD(T) on a cluster": -0.51, "HSE06-D3(BJ)": -0.58, "rev-vdW-DF2": -0.43, "RPBE": -0.05, "ωB97M-V": -0.5}], "agreement": {"margin": 0.03, "all methods but RPBE and CCSD(T) on a cluster": {"on_each_member's_sign": {"agree": 2, "disagree": 0}, "on_each_pair's_order": {"agree": 1, "disagree": 0}}, "all methods": {"on_each_member's_sign": {"agree": 2, "disagree": 0}, "on_each_pair's_order": {"agree": 1, "disagree": 0}}, "HSE06-D3(BJ) against r²SCAN+rVV10": {"on_each_member's_sign": {"agree": 2, "disagree": 0}, "on_each_pair's_order": {"agree": 1, "disagree": 0}, "mean_difference": -0.065, "mean_absolute_difference_as_percent_of_the_mean_size": 5.1, "mean_absolute_difference_in_changes_between_members_as_percent_of_their_mean_size": 6.7}, "rev-vdW-DF2 against r²SCAN+rVV10": {"on_each_member's_sign": {"agree": 2, "disagree": 0}, "on_each_pair's_order": {"agree": 1, "disagree": 0}, "mean_difference": 0.055, "mean_absolute_difference_as_percent_of_the_mean_size": 4.3, "mean_absolute_difference_in_changes_between_members_as_percent_of_their_mean_size": 3.1}, "ωB97M-V against r²SCAN+rVV10": {"on_each_member's_sign": {"agree": 2, "disagree": 0}, "on_each_pair's_order": {"agree": 1, "disagree": 0}, "mean_difference": -0.01, "mean_absolute_difference_as_percent_of_the_mean_size": 2.4, "mean_absolute_difference_in_changes_between_members_as_percent_of_their_mean_size": 3.7}, "RPBE against r²SCAN+rVV10": {"on_each_member's_sign": {"agree": 2, "disagree": 0}, "on_each_pair's_order": {"agree": 1, "disagree": 0}, "mean_difference": 0.555, "mean_absolute_difference_as_percent_of_the_mean_size": 43.5, "mean_absolute_difference_in_changes_between_members_as_percent_of_their_mean_size": 17.8}}}]}